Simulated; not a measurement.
{"formula": "Ni2AlSi3", "space_group": "C222_1", "property": "Bader charges", "method": {"name": "r²SCAN, with Bader's analysis of the density", "program": "our DFT code", "known_error": "In our tests on over 100 crystals, our DFT code's and VASP's mean charges of an element differed by 0.01 e in the median, and by about 0.3 e at most, in perchlorates, where our DFT code's match a calculation with all the electrons."}, "notes": ["Sites are numbered by element in the order of the structure's list, and are given only where an element's atoms differ by 0.05 e or more.", "A Bader charge is not an oxidation state: in a salt it's usually smaller, and in an alloy it also counts how the atoms share the space.", "Our own script averages the atoms' charges, and gives any maximum of the density on a bond between two like atoms of a non-metal or metalloid to those atoms.", "Electrons between the atoms, as in an electride, count as an atom's unless the density has a maximum there."], "structure": {"cell": {"a": 5.465, "b": 10.385, "c": 5.462}, "sites": [["Ni", "4b", 0, 0.1344, 0.25], ["Ni", "4b", 0, 0.3659, 0.25], ["Al", "4a", 0.247, 0, 0], ["Si", "4a", 0.7449, 0, 0], ["Si", "8c", 0.1544, 0.2508, 0.9053]], "relaxed_in": "r²SCAN", "starting_structure": "a calculated one, made by putting other elements into a structure from the Materials Project or the Crystallography Open Database and relaxing it with the learned potential PET-OMat"}, "values": {"mean_charges_e": {"Ni": -1.27, "Al": 2.13, "Si": 0.14}, "charges_of_unlike_sites_e": {"Si1": 0.01, "Si2": 0.2}, "mean_basin_volumes_Å3": {"Ni": 14.8, "Al": 5.2, "Si": 14.2}}, "ground_state": {"method": "r²SCAN", "program": "our DFT code", "energy_above_hull_meV_per_atom": 59, "magnetic_order": "none"}, "notes_on_the_results": {"notes": ["The remaining notes are on the crystal's structure and ground state.", "The crystal lies 59 meV per atom above another structure of this formula, one from our own calculations in space group P-4m2."]}, "run_times": {"this_property": ["Our DFT code, r²SCAN single point with Bader charges (12 atoms, 640 k-points): 20 s on 16 vCPUs (AMD EPYC)."]}}